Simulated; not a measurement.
{"formula": "HfCo6Ga6", "space_group": "Immm", "property": "altermagnetism and spin splitting", "method": {"name": "r²SCAN", "program": "dft", "known_error": "Its classing of a given order agreed with a second analysis for all 137 antiferromagnets in our tests, so it is as sure as the calculated order and structure."}, "notes": ["The values leave out spin–orbit coupling.", "The remaining notes are on the crystal's structure and ground state.", "r²SCAN puts the magnetic metals Cr, Fe and Co too low in energy beside many of their compounds, so one that has been made can seem unstable, most of all where that element is among its competing phases.", "r²SCAN can give a metal moments that are too large, or that the real one lacks, and can choose the wrong order."], "structure": {"cell": {"a": 4.929, "b": 8.295, "c": 8.437}, "sites": [["Hf", "2a", 0, 0, 0], ["Co", "4h", 0, 0.2617, 0.5], ["Co", "8k", 0.25, 0.25, 0.25], ["Ga", "4g", 0, 0.3405, 0], ["Ga", "4i", 0, 0, 0.344], ["Ga", "4j", 0.5, 0, 0.183]], "relaxed_in": "r²SCAN", "starting_structure": "a calculated one from the Alexandria database"}, "values": {"is_altermagnet": false, "largest_spin_moment_within_a_sphere_μB": 1.69, "best_other_order_less_best_altermagnet_meV_per_magnetic_atom": -101}, "ground_state": {"method": "r²SCAN", "program": "dft", "energy_above_hull_meV_per_atom": 16, "magnetic_order": "antiferromagnetic"}, "notes_on_the_results": {"notes": ["In the calculated order, spins are parallel out to 2.46 Å, and opposed in all of the Co1–Co1 pairs at 3.95 Å and in all of the Co2–Co2 pairs at 4.15 Å. An element's sites are numbered as they come in the structure. The real crystal's pattern can be another.", "It isn't an altermagnet, since a translation takes one spin's atoms to the other's, which makes the two spins' bands the same at every k-point. Of the orders that were searched, the best altermagnet lies 101 meV per Co higher. That compares the best order of each sort on the structure and k-points of the search's rougher runs, and so leaves out what each gains by relaxing."]}}